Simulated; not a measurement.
{"formula": "GaZr6N4", "space_group": "Cmcm", "property": "electric field gradients and quadrupole couplings", "method": {"name": "r²SCAN", "program": "dft", "known_error": "In our tests on 74 crystals, 83 quadrupole couplings of various elements lay typically 10% from the measured ones, and within 25% four times in five, though small ones can be far off."}, "notes": ["The gradients are for atoms at rest. Vzz is the tensor's principal value of largest size. A coupling is the size of eQVzz/h, for the isotope's tabulated quadrupole moment Q (Stone, IAEA, INDC(NDS)-0833, 2021). A site's number counts its element's sites in the structure's order."], "caution": "Some of these results are doubtful; see the notes after them.", "values": {"sites": {"Ga": {"Vzz_1e21_V_per_m2": 4.07, "asymmetry": 0.05, "Vzz_axis": "along a", "isotope": "69Ga", "quadrupole_coupling_size_MHz": 16.8, "highest_NQR_line_MHz": 8.41}, "Zr1": {"Vzz_1e21_V_per_m2": -5.21, "asymmetry": 0.32, "isotope": "91Zr", "quadrupole_coupling_size_MHz": 22.2, "highest_NQR_line_MHz": 6.53}, "Zr2": {"Vzz_1e21_V_per_m2": 6.82, "asymmetry": 0.46, "isotope": "91Zr", "quadrupole_coupling_size_MHz": 29.0, "highest_NQR_line_MHz": 8.38}, "Zr3": {"Vzz_1e21_V_per_m2": -0.94, "asymmetry": 0.61, "isotope": "91Zr", "quadrupole_coupling_size_MHz": 4.01, "highest_NQR_line_MHz": 1.13}, "Zr4": {"Vzz_1e21_V_per_m2": -3.19, "asymmetry": 0.88, "isotope": "91Zr", "quadrupole_coupling_size_MHz": 13.6, "highest_NQR_line_MHz": 3.67}, "N1": {"Vzz_1e21_V_per_m2": 0.5, "asymmetry": 0.18, "isotope": "14N", "quadrupole_coupling_size_MHz": 0.247, "highest_NQR_line_MHz": 0.197}, "N2": {"Vzz_1e21_V_per_m2": -1.13, "asymmetry": 0.32, "isotope": "14N", "quadrupole_coupling_size_MHz": 0.557, "highest_NQR_line_MHz": 0.463}}}, "structure": {"cell": {"a": 3.341, "b": 10.996, "c": 17.148}, "sites": [["Ga", "4c", 0, 0.1609, 0.25], ["Zr", "4a", 0, 0, 0], ["Zr", "4c", 0, 0.8541, 0.25], ["Zr", "8f", 0, 0.2767, 0.0809], ["Zr", "8f", 0, 0.4625, 0.6491], ["N", "8f", 0, 0.0933, 0.6201], ["N", "8f", 0, 0.3613, 0.538]], "relaxed_in": "r²SCAN", "starting_structure": "a calculated one from the Alexandria database"}, "ground_state": {"method": "r²SCAN", "program": "dft", "energy_above_hull_meV_per_atom": 46, "magnetic_order": "none"}, "notes_on_the_results": {"notes": ["By Löwdin's projections, Ga's p orbital along the axis of Vzz holds 0.80 electrons, and the two across it 0.95 each on average. These counts move charge from anions to cations, so they compare only between sites with like neighbours, and to about 0.03 electron. In our tests an imbalance of under 0.2 electron followed the gradient poorly.", "At Zr1, Zr2, Zr3, Zr4, N1 and N2, a coarser mesh of k-points may change the gradient by up to a quarter, or by 0.04 × 10²¹ V/m² where it is small.", "Where the asymmetry is near 1, Vzz's sign and axis say little."]}, "run_times": {"this_property": ["r²SCAN single point with electric field gradients, 2 runs (22 atoms): 19 s (300 k-points) and 32 s (588 k-points) on 16 vCPUs (AMD EPYC).", "r²SCAN single point (22 atoms, 300 k-points): 27 s on 16 vCPUs (AMD EPYC).", "Together these used 21 vCPU-minutes."]}}